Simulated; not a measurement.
{"formula": "In2O3", "space_group": "Ia-3", "property": "core-level shift in X-ray photoemission", "of": {"line": "O 1s", "reference": "IrO₂, in space group 136"}, "method": {"name": "r²SCAN without spin–orbit coupling, with a core electron taken out of one atom in a supercell of 40 atoms, and the valence electrons relaxed (ΔSCF). Our own script subtracts the reference crystal's result", "program": "VASP 6.6.1, with our DFT code and pydefect 0.10.1 for a charged supercell's images", "known_error": "In our tests on 16 lines of oxides with a gap, 11 shifts were 0.4 to 1.5 eV above the measured ones, by 1.1 on average, and the others, which were Ti's and those of the narrow-gap Bi₂O₂Se, were up to 0.8 below them."}, "notes": ["The hole leaves the supercell charged. The screening part includes a correction of +0.60 eV for its periodic images, with the electrons' permittivity of 4.3 that our DFT code gives in r²SCAN.", "Counted from the valence band's top, as the known error's measurements of such crystals are too, a shift tells as much of that top as of the atom's charge. Counted from the Fermi level, as most spectra are, the line would lie higher by up to that top's real distance from the conduction band. The top is r²SCAN's, whose error differs between kinds of state, so a small shift between two crystals with unlike tops may be the functional's.", "A positive shift is a higher binding energy than the reference's. The initial-state part is from the level's depth in the ground state, and the screening part is positive where the hole is screened less well than in the reference. Satellites, vibrations and surfaces are left out.", "The level's depth is from the crystal's own cell, and the screening part from two runs of the supercell with the same settings, with the hole and without. There the hole's atom is a species of its own, and the others may have softer PAW files.", "The reference was calculated at its measured structure.", "The remaining notes are on the crystal's structure and ground state.", "The gap of an oxide of Zn, Cd, In or tetravalent Sn in r²SCAN is often half the real one."], "structure": {"cell": {"a": 10.158}, "sites": [["In", "8a", 0, 0, 0], ["In", "24d", 0.2839, 0, 0.25], ["O", "48e", 0.0954, 0.1402, 0.6321]], "relaxed_in": "r²SCAN", "starting_structure": "a measured one from the Crystallography Open Database"}, "values": {"binding_energy_from_the_valence_band_top_eV": 527.87, "binding_energy_shift_eV": -2.13, "initial_state_part_eV": -3.43, "screening_part_eV": 1.3, "counted_from": "the valence band's top", "reference_counted_from": "the Fermi level"}, "measured": ["The measured binding energy of the core level of its O atoms is 527.28 eV, for the 1s line, counted from the valence band's top, at room temperature, by x-ray photoemission, on a film (Gassenbauer et al., Physical Review B, 2006)."], "ground_state": {"method": "r²SCAN", "program": "our DFT code", "energy_above_hull_meV_per_atom": 0, "magnetic_order": "none"}, "run_times": {"this_property": ["Our DFT code, r²SCAN DFPT permittivity and Born charges with their ground state (40 atoms, 32 k-points, 32-point k-mesh for the density and further k-points of its own for the field's response): 72 s on 16 vCPUs (AMD EPYC).", "pydefect, image-charge correction: 2 s on 4 vCPUs (AMD EPYC).", "Its runs, timed or not, include those on its reference."]}}